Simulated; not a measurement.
{"material": "amorphous SiO₂/largely crystalline HfO₂ with an oxide layer of Rb", "family": "dipole layers between amorphous silica and largely crystalline hafnia", "design": {"dopant": "Rb", "codopant": null, "share": 50}, "added_cations_1e14_per_cm2": {"Rb": 7.26}, "method": "Learned potentials made this structure. NEP89 quenched the two films, and PET-MAD relaxed them, and then, with every mass set to 25 u, melted the middle of the stack at 5000 K, held it at 3200 K for 4.5 ps, cooled it to 1400 K in 9 ps and then to 100 K, and relaxed it. r²SCAN at 500 eV (PAW, Γ point, dipole correction) then relaxed it for up to 12 steps, towards 0.12 eV/Å. Atoms tagged 0 stayed where the potentials put them, and those tagged 2 moved as one body. The undoped stacks' and crystalline oxides' values were calculated beforehand in the DFT code, with the same PAW files. A threshold shift is the vacuum step of a blank, which is the same stack with a layer of HfO₂, less this stack's.", "check_against_measurements": "This method missed its check: for six elements, differences between mean shifts were 0.32 V off, where 0.25 was allowed and predicting no change gives 0.44. That supports a large change's direction, and not its size. The other quantities are unchecked. No measured shift was compared for Rb.", "limits": "There is no silicon channel, gate metal or fixed charge, and the layer was put at the interface by hand. The potentials have no explicit long-range electrostatics. PET-MAD's energies favour large dipoles more than r²SCAN's do, so it probably exaggerates differences between layers. The slab's free faces can set its gap. The melt's height is fixed by an assumed volume for each oxide, which the added thickness mostly repeats.", "note": "This is one small glass. Its step scatters from glass to glass by 0.6 to 1.2 V, depending on the layer, so only the mean of many is a prediction. A state's shares are as the DFT code divides it among the atoms, and another division would give other shares.", "zero_of_the_shifts": "The blank only adds HfO₂ to HfO₂, which should shift nothing, yet its vacuum step lies 0.26 ± 0.05 V from that of the stack with no layer, for an unknown cause. So the zero of these shifts is unsure by about that much, and those from the blank were mostly more negative than the measured ones.", "threshold_shift_of_all_cells_V": {"mean": -2.166, "standard_error": 0.126, "cells": 112, "mean_from_the_stack_with_no_layer": -1.906}, "r2SCAN": {"vacuum_step_hafnia_less_silica_eV": 1.367, "slab_gap_eV": 2.622, "highest_filled_state_shares": {"O": 0.95, "Si": 0.0, "Hf": 0.04, "Rb": 0.01}, "lowest_empty_state_shares": {"O": 0.64, "Si": 0.19, "Hf": 0.0, "Rb": 0.17}, "threshold_shift_V": -2.283, "largest_force_left_eV_per_angstrom": 0.197, "dopants": {"Rb": {"effective_coordination_number": 5.55, "oxygen_bond_angstrom": 2.898, "share_of_its_oxygens_on_Si": 0.66, "share_of_its_oxygens_on_Hf": 0.37}}, "Si_O_Si_bridges": 45, "oxygens_on_one_Si": 6, "O_O_bonds": 0}, "structure_from_the_learned_potentials": {"cell_angstrom": [10.5, 10.5, 30.0], "elements": "O O O O O O O O O O Si O O Si O Si O Si Si Si O O Si O Si Si O O O O O O O O O Si Si Si Si O O O O Si Si Si Si O O O O O O Si O Si Si Si O Si Si O O O Si O O O O O O O O O Hf O O Hf O O O O Hf Hf O Hf Hf O O O O O O O Hf Hf Hf O O O Hf O O O O Hf O O O O O Hf Hf O O O O Hf O O O Hf Hf O O Hf Hf O O O Hf O Hf O O Hf Hf O Hf O Hf O O O Rb Rb Rb Rb O Rb Rb O Rb Rb O O", "tags": "111111010110011001101100110001111110100000001100101011010100010101000000212212122222111121121111122112211112221212222211212122112222211111212211111111111111", "positions_angstrom": [[2.261, 4.945, 14.761], [3.654, 6.883, 15.971], [10.189, 10.04, 11.212], [1.599, 0.396, 9.758], [9.915, 4.404, 11.019], [2.587, 2.635, 16.453], [4.453, 9.65, 7.012], [1.791, 0.255, 12.865], [8.537, 1.467, 6.563], [8.74, 6.809, 11.126], [3.734, 5.793, 14.879], [7.376, 3.233, 5.25], [0.946, 4.693, 7.252], [3.018, 1.373, 12.792], [5.802, 0.061, 10.862], [6.876, 3.673, 9.174], [5.668, 2.308, 6.775], [5.72, 10.336, 12.475], [1.662, 1.914, 10.356], [7.638, 4.477, 6.291], [7.433, 4.704, 10.258], [6.942, 2.126, 9.734], [7.037, 1.801, 6.035], [3.736, 7.984, 9.071], [0.246, 0.573, 12.347], [0.065, 10.313, 9.657], [4.227, 7.091, 6.664], [0.634, 2.072, 6.844], [2.06, 8.692, 7.145], [8.416, 9.681, 15.388], [4.291, 6.387, 13.393], [3.527, 5.624, 10.235], [9.657, 0.577, 13.519], [0.462, 1.97, 11.516], [8.605, 8.666, 12.952], [10.15, 5.696, 7.276], [8.525, 7.029, 12.751], [1.544, 3.213, 7.581], [5.978, 0.838, 9.422], [6.539, 0.26, 5.658], [0.088, 8.867, 8.978], [5.784, 6.479, 8.641], [7.687, 3.846, 7.789], [4.573, 2.698, 7.901], [5.482, 7.266, 12.66], [4.561, 6.687, 9.732], [0.469, 8.68, 7.396], [9.09, 5.178, 6.15], [5.338, 7.255, 11.067], [5.279, 3.87, 8.816], [5.337, 8.856, 13.02], [10.352, 9.984, 6.62], [2.999, 2.049, 11.28], [8.4, 9.989, 13.839], [9.738, 0.863, 8.75], [2.976, 3.469, 15.208], [5.798, 6.813, 7.033], [8.989, 5.412, 10.289], [4.536, 1.378, 8.857], [9.944, 0.983, 7.15], [3.575, 8.362, 7.482], [9.504, 6.207, 13.658], [6.461, 5.6, 6.204], [2.8, 2.596, 13.785], [6.073, 9.755, 6.875], [4.48, 0.757, 13.023], [9.519, 5.755, 8.769], [6.605, 8.215, 6.723], [3.15, 3.108, 7.24], [6.627, 10.364, 8.291], [1.504, 2.949, 9.169], [10.481, 7.232, 6.878], [4.68, 1.432, 22.932], [1.139, 5.277, 19.03], [1.177, 8.154, 24.322], [1.175, 9.408, 22.739], [8.245, 10.266, 18.957], [6.426, 5.569, 23.222], [6.609, 7.622, 17.51], [1.18, 6.682, 22.934], [6.426, 4.194, 24.692], [8.174, 9.41, 22.739], [9.927, 5.571, 23.222], [4.679, 2.902, 24.324], [4.774, 2.432, 18.975], [1.016, 4.044, 20.657], [7.77, 9.174, 17.281], [2.722, 2.873, 20.476], [8.177, 6.685, 22.932], [9.966, 2.933, 20.31], [6.44, 2.787, 20.864], [1.18, 4.156, 22.742], [6.643, 8.073, 20.509], [6.478, 0.07, 21.023], [2.883, 6.604, 19.549], [1.169, 9.318, 20.504], [3.11, 1.208, 19.435], [2.929, 1.754, 24.75], [2.927, 4.195, 24.7], [4.628, 10.41, 19.162], [8.138, 3.882, 20.423], [9.922, 1.756, 24.749], [2.929, 7.006, 24.75], [6.342, 5.324, 21.011], [9.292, 7.869, 17.827], [6.263, 6.572, 19.23], [8.147, 5.539, 19.07], [6.426, 9.446, 24.697], [8.178, 1.437, 22.923], [4.677, 6.684, 22.93], [2.97, 0.125, 21.12], [9.925, 0.32, 23.223], [4.748, 3.874, 20.548], [6.426, 7.003, 24.749], [9.927, 7.005, 24.748], [4.683, 9.409, 22.737], [4.674, 4.157, 22.741], [2.927, 0.32, 23.222], [1.307, 7.792, 19.016], [9.932, 5.4, 21.084], [1.176, 1.432, 22.939], [4.735, 9.106, 20.646], [4.679, 8.153, 24.322], [9.996, 0.019, 21.142], [2.927, 9.447, 24.691], [8.177, 2.904, 24.318], [6.484, 1.227, 19.14], [7.764, 2.723, 18.746], [8.177, 4.162, 22.736], [6.432, 1.753, 24.746], [8.176, 8.154, 24.323], [9.926, 4.197, 24.693], [6.429, 0.317, 23.221], [2.937, 5.349, 21.108], [4.477, 4.276, 15.06], [10.0, 6.649, 19.252], [8.317, 9.388, 20.714], [2.874, 8.106, 20.954], [1.177, 2.905, 24.326], [4.651, 5.239, 19.019], [2.928, 5.567, 23.226], [9.922, 9.447, 24.694], [9.853, 8.061, 20.634], [4.508, 7.728, 19.14], [1.648, 4.843, 12.085], [6.462, 4.112, 16.873], [8.819, 3.536, 13.218], [0.576, 7.08, 15.833], [6.504, 0.295, 17.303], [10.121, 1.676, 17.787], [5.08, 3.978, 11.899], [7.085, 0.3, 13.226], [4.173, 9.369, 16.658], [1.927, 8.022, 11.167], [1.528, 0.122, 18.957], [6.914, 6.65, 13.091]]}, "structure_after_r2SCAN": {"cell_angstrom": [10.5, 10.5, 30.0], "elements": "O O O O O O O O O O Si O O Si O Si O Si Si Si O O Si O Si Si O O O O O O O O O Si Si Si Si O O O O Si Si Si Si O O O O O O Si O Si Si Si O Si Si O O O Si O O O O O O O O O Hf O O Hf O O O O Hf Hf O Hf Hf O O O O O O O Hf Hf Hf O O O Hf O O O O Hf O O O O O Hf Hf O O O O Hf O O O Hf Hf O O Hf Hf O O O Hf O Hf O O Hf Hf O Hf O Hf O O O Rb Rb Rb Rb O Rb Rb O Rb Rb O O", "tags": "111111010110011001101100110001111110100000001100101011010100010101000000212212122222111121121111122112211112221212222211212122112222211111212211111111111111", "positions_angstrom": [[2.113, 5.34, 14.423], [3.398, 7.451, 15.591], [10.281, 10.099, 11.238], [1.636, 0.4, 9.719], [9.793, 4.639, 11.245], [2.121, 3.2, 16.288], [4.453, 9.65, 7.012], [1.694, 0.534, 12.972], [8.537, 1.467, 6.563], [8.598, 7.014, 10.976], [3.56, 6.2, 14.693], [7.376, 3.233, 5.25], [0.946, 4.693, 7.252], [2.96, 1.601, 12.83], [5.726, 0.122, 10.865], [6.876, 3.673, 9.174], [5.668, 2.308, 6.775], [5.637, 10.519, 12.489], [1.691, 1.911, 10.332], [7.638, 4.477, 6.291], [7.413, 4.751, 10.214], [6.958, 2.121, 9.702], [7.037, 1.801, 6.035], [3.736, 7.984, 9.071], [0.185, 0.765, 12.312], [0.091, 10.314, 9.662], [4.227, 7.091, 6.664], [0.634, 2.072, 6.844], [2.06, 8.692, 7.145], [8.381, 9.95, 15.224], [4.319, 6.578, 13.238], [3.758, 5.626, 10.327], [9.526, 0.866, 13.386], [0.435, 2.075, 11.384], [8.306, 9.049, 12.682], [10.15, 5.696, 7.276], [8.5, 7.411, 12.581], [1.544, 3.213, 7.581], [5.978, 0.838, 9.422], [6.539, 0.26, 5.658], [0.088, 8.867, 8.978], [5.784, 6.479, 8.641], [7.687, 3.846, 7.789], [4.573, 2.698, 7.901], [5.537, 7.472, 12.608], [4.646, 6.771, 9.77], [0.469, 8.68, 7.396], [9.09, 5.178, 6.15], [5.41, 7.515, 11.009], [5.279, 3.87, 8.816], [5.319, 9.032, 13.031], [10.352, 9.984, 6.62], [2.99, 2.132, 11.268], [8.267, 10.304, 13.702], [9.738, 0.863, 8.75], [2.778, 3.913, 15.086], [5.798, 6.813, 7.033], [8.916, 5.532, 10.32], [4.536, 1.378, 8.857], [9.944, 0.983, 7.15], [3.575, 8.362, 7.482], [9.675, 6.895, 13.486], [6.461, 5.6, 6.204], [2.836, 2.909, 13.726], [6.073, 9.755, 6.875], [4.367, 0.88, 13.046], [9.519, 5.755, 8.769], [6.605, 8.215, 6.723], [3.15, 3.108, 7.24], [6.627, 10.364, 8.291], [1.504, 2.949, 9.169], [10.481, 7.232, 6.878], [4.834, 2.321, 22.865], [1.286, 6.122, 18.963], [1.332, 9.042, 24.254], [1.329, 10.296, 22.671], [8.34, 11.078, 18.859], [6.581, 6.458, 23.154], [6.68, 8.39, 17.428], [1.334, 7.571, 22.867], [6.58, 5.083, 24.624], [8.328, 10.298, 22.672], [10.081, 6.46, 23.154], [4.834, 3.791, 24.256], [4.909, 3.27, 18.854], [1.162, 4.898, 20.604], [7.858, 9.906, 17.214], [2.862, 3.726, 20.376], [8.331, 7.574, 22.864], [10.093, 3.806, 20.262], [6.566, 3.639, 20.773], [1.335, 5.045, 22.674], [6.8, 8.938, 20.441], [6.618, 0.942, 20.928], [3.017, 7.467, 19.524], [1.303, 10.173, 20.453], [3.26, 2.038, 19.36], [3.083, 2.643, 24.682], [3.081, 5.084, 24.633], [4.776, 11.233, 19.05], [8.261, 4.728, 20.362], [10.077, 2.644, 24.682], [3.083, 7.895, 24.682], [6.487, 6.174, 20.952], [9.41, 8.677, 17.756], [6.41, 7.401, 19.227], [8.285, 6.384, 19.018], [6.581, 10.335, 24.63], [8.332, 2.326, 22.856], [4.832, 7.573, 22.863], [3.153, 0.992, 21.046], [10.079, 1.208, 23.155], [4.872, 4.709, 20.492], [6.58, 7.892, 24.681], [10.081, 7.894, 24.68], [4.838, 10.297, 22.669], [4.829, 5.046, 22.673], [3.081, 1.209, 23.154], [1.446, 8.647, 18.957], [10.1, 6.284, 21.011], [1.331, 2.321, 22.871], [4.885, 9.978, 20.589], [4.833, 9.042, 24.254], [10.144, 0.896, 21.049], [3.082, 10.335, 24.623], [8.332, 3.792, 24.25], [6.621, 2.038, 19.014], [7.878, 3.566, 18.65], [8.332, 5.05, 22.668], [6.586, 2.641, 24.679], [8.331, 9.043, 24.255], [10.08, 5.086, 24.626], [6.584, 1.206, 23.154], [3.077, 6.193, 21.047], [4.262, 4.719, 15.133], [10.151, 7.485, 19.21], [8.464, 10.272, 20.655], [3.017, 8.971, 20.902], [1.332, 3.794, 24.258], [4.798, 6.073, 18.966], [3.082, 6.456, 23.159], [10.076, 10.336, 24.627], [9.981, 8.936, 20.545], [4.654, 8.562, 19.108], [1.76, 4.935, 11.687], [6.364, 4.919, 16.876], [9.787, 4.269, 13.965], [0.576, 7.989, 15.724], [6.656, 1.091, 17.138], [10.241, 2.465, 17.844], [5.394, 4.06, 12.202], [6.934, 0.642, 13.213], [4.317, 9.888, 16.66], [2.298, 8.36, 11.562], [1.688, 0.943, 18.893], [6.963, 6.857, 13.054]]}, "run_times": ["melt and quench of 2 cells with the learned potential PET-MAD, 64 runs (156 atoms): 2,021 to 5,232 s each on 4 vCPUs (AMD EPYC, Intel Xeon).", "r²SCAN relaxation, 121 runs (156 atoms): 140 to 1,164 s each on 16 vCPUs (AMD EPYC, Intel Xeon).", "HSE06 single point, 4 runs (156 atoms): 389 to 1,005 s each on 16 vCPUs (AMD EPYC, Intel Xeon)."]}